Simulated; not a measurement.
{"formula": "Y2Ni2Al", "space_group": "Immm", "property": "Bader charges", "method": {"name": "r²SCAN, with Bader's analysis of the density", "program": "our DFT code", "known_error": "In our tests on over 100 crystals, our DFT code's and VASP's mean charges of an element differed by 0.01 e in the median, and by about 0.3 e at most, in perchlorates, where our DFT code's match a calculation with all the electrons."}, "notes": ["A Bader charge is not an oxidation state: in a salt it's usually smaller, and in an alloy it also counts how the atoms share the space.", "Our own script averages the atoms' charges, and gives any maximum of the density on a bond between two like atoms of a non-metal or metalloid to those atoms.", "Electrons between the atoms, as in an electride, count as an atom's unless the density has a maximum there."], "caution": "The crystal's structure or ground state is in some doubt; see the notes after the results.", "values": {"mean_charges_e": {"Y": 1.51, "Ni": -1.64, "Al": 0.25}, "mean_basin_volumes_Å3": {"Y": 16.2, "Ni": 21.9, "Al": 17.1}}, "structure": {"cell": {"a": 4.163, "b": 5.379, "c": 8.345}, "sites": [["Y", "4i", 0, 0, 0.298], ["Ni", "4g", 0, 0.2661, 0], ["Al", "2b", 0, 0.5, 0.5]], "relaxed_in": "r²SCAN", "starting_structure": "a calculated one from the Materials Project"}, "ground_state": {"method": "r²SCAN", "program": "our DFT code", "energy_above_hull_meV_per_atom": 0, "magnetic_order": "none"}, "notes_on_the_results": {"notes": ["The remaining notes are on the crystal's structure and ground state.", "Learned potentials relaxed some other structures of this formula and put them higher, and DFT didn't calculate them, so one may still be lower."]}, "run_times": {"this_property": ["Our DFT code, r²SCAN single point with Bader charges (5 atoms, 1,152 k-points): 32 s on 16 vCPUs (AMD EPYC)."]}}